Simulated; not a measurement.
{"formula": "GeSe2F5", "space_group": "C2/m", "property": "plasma frequency and Fermi velocity", "method": {"name": "r²SCAN+rVV10", "program": "The DFT code and BoltzTraP2 26.3.1", "known_error": "In our tests on 28 metals, its plasma frequencies missed the measured ones by 13% in the median and were mostly too high, most of all in the magnets Fe and FeSn, at 1.7 and 2.6 times the measured."}, "notes": ["BoltzTraP2 interpolated the bands from 2377 irreducible k-points. The sums over the Fermi surface are at 300 K, without spin–orbit coupling. The plasma frequency is Drude's, unscreened. All electrons are taken to have one mean free path λ, which isn't calculated. Correlations that make electrons heavier are left out."], "caution": "Some of these results are doubtful; see the notes after them.", "values": {"plasma_frequency_eV": 1.71, "rms_fermi_velocity_1e5_m_per_s": 3.97, "resistivity_times_mean_free_path_1e-16_ohm_m2": 66.8, "lowest_plasma_frequency_eV": 0.09, "highest_plasma_frequency_eV": 2.95, "resistivity_times_mean_free_path_along_best_axis_1e-16_ohm_m2": 22.4, "resistivity_times_mean_free_path_along_worst_axis_1e-16_ohm_m2": null}, "structure": {"cell": {"a": 11.262, "b": 3.668, "c": 6.197, "beta": 94.84}, "sites": [["Ge", "2a", 0, 0, 0], ["Se", "4i", 0.2857, 0, 0.6095], ["F", "2b", 0, 0.5, 0], ["F", "4i", 0.021, 0, 0.7233], ["F", "4i", 0.1575, 0, 0.0686]], "relaxed_in": "r²SCAN+rVV10", "starting_structure": "a calculated one from the Alexandria database"}, "ground_state": {"method": "r²SCAN+rVV10", "program": "dft", "energy_above_hull_meV_per_atom": 32, "magnetic_order": "none"}, "notes_on_the_results": {"notes": ["The plasma frequency is 2.95 eV along b, 0.17 at 17° from a and 0.09 at 17° from the normal to the ab plane, with a root mean square of 1.71. On their own k-mesh, these sums have 0.11 states per eV and atom at the Fermi level.", "The resistivity times λ is 22.4 × 10⁻¹⁶ Ω m² along b, 6200 at 14° from a and 14000 at 14° from the normal to the ab plane, with a harmonic mean of 66.8. A product of over 999 isn't given as a value, since it is only rough, and the k-mesh's noise can make it far too low.", "A plasma frequency under 0.2 eV may be mostly the k-mesh's noise.", "Its free electrons move almost only along one direction. Such a metal often opens a gap by a Peierls distortion, which needs a larger cell or less symmetry than the relaxation allows.", "The remaining notes are on the crystal's structure and ground state.", "The crystal's relaxation began in space group P-1 with 8 atoms in the primitive cell, and ended within 0.03 Å of the higher symmetry of space group C2/m.", "In our runs, under 1% of the halogen-rich crystals that began from a measured structure were metals without moments. So the real crystal may distort, split its valences or take moments, and have a gap, though HSE06 seldom opened one in such a metal's own structure."]}, "run_times": {"this_property": ["r²SCAN+rVV10 single point with band energies, 5 runs (8 atoms, 385 k-points): from 11 s (bands at 320 k-points) to 34 s (bands at 2,377 k-points) on 16 vCPUs (AMD EPYC), summing to 91 s.", "BoltzTraP2, band interpolation and Boltzmann transport, 3 runs (8 atoms, 1 band): from 3 s (309 irreducible k-points) to 31 s (2,377 irreducible k-points) on 4 vCPUs (AMD EPYC), summing to 38 s.", "Together these used 27 vCPU-minutes."]}}